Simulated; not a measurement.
{"material": "amorphous SiO₂/largely crystalline HfO₂ with an oxide layer of 75% Yb and 25% Ba", "family": "dipole layers between amorphous silica and largely crystalline hafnia", "design": {"dopant": "Ba", "codopant": "Yb", "share": 75}, "added_cations_1e14_per_cm2": {"Ba": 1.81, "Yb": 5.44}, "method": "Learned potentials made this structure. NEP89 quenched the two films, and PET-MAD relaxed them, and then, with every mass set to 25 u, melted the middle of the stack at 5000 K, held it at 3200 K for 4.5 ps, cooled it to 1400 K in 9 ps and then to 100 K, and relaxed it. r²SCAN in VASP at 420 eV (PAW, Γ point, dipole correction) then relaxed it for up to 12 steps, towards 0.12 eV/Å. Atoms tagged 0 stayed where the potentials put them, and those tagged 2 moved as one body. A threshold shift is the vacuum step of a blank, which is the same stack with a layer of HfO₂, less this stack's. The learned potential is poor for open 4f shells, so it melted Lu in place of Yb, and only the DFT relaxation tells the two apart. There Yb is trivalent, with its 4f electrons held in the core, so their levels are left out of the gap. Our DFT code has no PAW file of Eu, Gd or Yb with 4f in the core, so VASP calculated these cells. The undoped ones are our DFT code's.", "check_against_measurements": "This method missed its check: for six elements, differences between mean shifts were 0.32 V off, where 0.25 was allowed and predicting no change gives 0.44. That supports a large change's direction, and not its size. The other quantities are unchecked. No measured shift was compared for Ba. No measured shift was compared for Yb.", "limits": "There is no silicon channel, gate metal or fixed charge, and the layer was put at the interface by hand. The potentials have no explicit long-range electrostatics. PET-MAD's energies favour large dipoles more than r²SCAN's do, so it probably exaggerates differences between layers. The slab's free faces can set its gap. The melt's height is fixed by an assumed volume for each oxide, which the added thickness mostly repeats.", "note": "This is one small glass. Its step scatters from glass to glass by 0.6 to 1.2 V, depending on the layer, so only the mean of many is a prediction. A state's shares are of its weight inside VASP's PAW spheres, and another division would give other shares.", "zero_of_the_shifts": "The blank only adds HfO₂ to HfO₂, which should shift nothing, yet its vacuum step lies 0.26 ± 0.05 V from that of the stack with no layer, for an unknown cause. So the zero of these shifts is unsure by about that much, and those from the blank were mostly more negative than the measured ones.", "threshold_shift_of_all_cells_V": {"mean": -0.688, "standard_error": 0.084, "cells": 128, "mean_from_the_stack_with_no_layer": -0.423}, "r2SCAN": {"vacuum_step_hafnia_less_silica_eV": -2.065, "slab_gap_eV": 3.381, "highest_filled_state_shares": {"Si": 0.01, "O": 0.98, "Hf": 0.0, "Yb": 0.01, "Ba": 0.01}, "lowest_empty_state_shares": {"Si": 0.0, "O": 0.22, "Hf": 0.78, "Yb": 0.0, "Ba": 0.0}, "threshold_shift_V": 0.46, "largest_force_left_eV_per_angstrom": 0.21, "dopants": {"Ba": {"effective_coordination_number": 5.46, "oxygen_bond_angstrom": 2.771, "share_of_its_oxygens_on_Si": 0.79, "share_of_its_oxygens_on_Hf": 0.36}, "Yb": {"effective_coordination_number": 5.1, "oxygen_bond_angstrom": 2.21, "share_of_its_oxygens_on_Si": 0.62, "share_of_its_oxygens_on_Hf": 0.46}}, "Si_O_Si_bridges": 40, "oxygens_on_one_Si": 16, "O_O_bonds": 0}, "structure_from_the_learned_potentials": {"cell_angstrom": [10.5, 10.5, 30.0], "elements": "Si Si O O Si O O Si O Si Si Si O O O O Si Si O O O O Si O O O O O Si O Si O O O O O Si O Si O Si O O O O O O O O O Si O Si Si Si Si O Si O O O O O Si Si O O O O O O Si O Hf O Hf O O O O O O O O O Hf O Hf Hf O O O O O O Hf Hf O Hf Hf O O O O O O Hf Hf O Hf Hf Hf O O Hf O Hf O O Hf O Hf O O Hf Hf O Hf O O O O O O Hf O O O O Hf O Hf O O O O O Yb O O O O Yb Ba Yb O Yb Yb Yb O O O Ba", "tags": "0110000100011010001011010101101001010110101110000001011100011110110101012221211111212112122112121111211222211121222122222222121122211122112211111111111111111111111", "positions_angstrom": [[4.136, 7.156, 6.685], [2.271, 2.007, 14.292], [10.091, 2.824, 10.539], [8.192, 3.64, 9.003], [0.783, 10.255, 6.337], [3.46, 0.611, 9.369], [5.888, 6.121, 8.903], [3.73, 4.656, 13.176], [10.328, 5.417, 8.282], [1.398, 2.364, 6.83], [1.23, 7.497, 6.256], [5.622, 8.189, 12.154], [10.334, 10.474, 15.172], [1.045, 3.868, 6.406], [2.669, 2.797, 10.489], [9.166, 0.664, 9.202], [3.33, 0.616, 7.761], [4.938, 7.411, 9.3], [6.04, 6.986, 13.166], [4.761, 0.127, 7.222], [6.96, 8.96, 11.704], [8.468, 5.665, 17.139], [5.347, 4.935, 7.881], [2.088, 8.851, 13.189], [4.253, 4.158, 8.791], [9.426, 3.77, 15.56], [7.31, 9.97, 7.438], [1.041, 6.232, 10.4], [10.154, 0.548, 13.671], [4.71, 5.647, 6.566], [8.731, 3.758, 10.516], [0.608, 2.029, 8.211], [0.932, 1.259, 5.701], [1.052, 0.7, 10.406], [3.703, 7.352, 8.244], [3.914, 4.758, 11.569], [5.804, 9.42, 7.506], [5.313, 2.659, 10.721], [8.928, 5.309, 15.626], [8.168, 1.87, 7.056], [10.467, 1.57, 9.604], [9.794, 10.191, 6.933], [8.703, 1.373, 13.937], [3.214, 0.508, 11.869], [2.878, 5.756, 13.985], [0.265, 6.257, 5.813], [1.03, 7.616, 7.885], [5.348, 8.243, 6.438], [2.071, 10.156, 7.355], [5.714, 8.797, 9.01], [7.937, 3.423, 7.43], [0.427, 4.873, 12.772], [8.584, 0.428, 7.68], [2.587, 1.189, 10.567], [4.11, 3.61, 10.359], [10.474, 5.886, 11.601], [6.418, 3.913, 7.253], [10.377, 4.962, 6.719], [2.784, 7.264, 5.828], [4.74, 7.535, 10.919], [4.718, 9.294, 12.995], [8.002, 3.229, 11.859], [9.135, 5.289, 10.871], [0.256, 6.779, 9.05], [3.208, 9.937, 13.102], [10.115, 7.255, 12.411], [2.973, 2.084, 7.132], [9.606, 7.772, 9.569], [0.846, 8.879, 5.486], [0.777, 1.804, 13.489], [8.918, 4.305, 6.475], [6.243, 5.898, 14.328], [3.539, 0.261, 24.45], [10.158, 7.258, 22.987], [6.025, 2.009, 22.687], [5.709, 5.588, 19.971], [6.022, 5.508, 22.694], [7.851, 1.468, 19.635], [5.396, 3.506, 20.872], [8.648, 8.4, 17.966], [4.498, 1.953, 18.326], [10.298, 0.149, 20.65], [0.773, 9.007, 22.694], [4.707, 8.766, 16.611], [0.771, 5.509, 22.7], [1.782, 9.246, 20.325], [0.89, 9.166, 18.525], [2.246, 2.009, 24.079], [7.536, 2.817, 20.865], [8.787, 3.757, 24.455], [8.748, 2.014, 22.491], [7.53, 9.071, 15.516], [7.479, 9.217, 20.374], [3.501, 2.016, 22.495], [4.982, 0.378, 20.828], [10.158, 3.758, 22.984], [0.709, 2.111, 20.262], [5.944, 6.421, 15.828], [2.843, 8.533, 17.34], [8.735, 10.08, 19.202], [6.023, 9.008, 22.691], [1.925, 2.416, 15.801], [2.222, 3.487, 20.272], [3.499, 9.006, 22.498], [3.536, 3.758, 24.453], [8.745, 5.508, 22.498], [2.244, 5.507, 24.083], [3.925, 2.083, 20.201], [2.306, 0.807, 20.249], [4.898, 0.397, 17.09], [2.244, 9.007, 24.082], [8.1, 0.382, 15.721], [8.787, 0.261, 24.445], [8.786, 7.258, 24.457], [7.493, 9.007, 24.079], [3.176, 3.139, 13.57], [10.161, 0.259, 22.978], [6.346, 3.757, 24.504], [3.496, 5.508, 22.497], [7.495, 2.009, 24.075], [3.536, 7.258, 24.452], [4.911, 0.259, 22.98], [6.348, 0.26, 24.504], [1.096, 3.757, 24.51], [2.074, 5.659, 19.733], [7.493, 5.507, 24.082], [9.692, 3.433, 20.751], [6.691, 7.984, 17.009], [1.098, 0.259, 24.505], [1.096, 7.26, 24.514], [6.345, 7.259, 24.507], [9.072, 0.586, 17.404], [7.457, 4.443, 19.643], [6.254, 9.87, 18.2], [4.908, 3.758, 22.979], [8.747, 9.004, 22.496], [3.505, 8.932, 19.338], [4.038, 5.094, 19.143], [0.773, 2.01, 22.691], [4.908, 7.256, 22.981], [0.255, 5.483, 18.85], [5.587, 9.019, 20.064], [5.086, 7.23, 20.956], [1.526, 7.294, 20.718], [5.22, 4.647, 13.974], [3.102, 0.581, 14.31], [2.351, 6.611, 17.968], [1.218, 7.148, 14.058], [6.123, 7.116, 18.735], [1.457, 8.103, 15.992], [0.275, 2.372, 18.393], [2.852, 0.069, 17.097], [0.861, 0.849, 16.926], [6.229, 1.289, 12.389], [9.018, 8.691, 11.298], [6.216, 1.131, 15.802], [10.413, 7.253, 17.429], [9.516, 3.432, 13.423], [9.286, 4.096, 18.481], [9.941, 10.172, 12.395], [10.122, 6.377, 15.39], [7.812, 5.351, 14.38], [3.67, 4.593, 16.548]]}, "structure_after_r2SCAN": {"cell_angstrom": [10.5, 10.5, 30.0], "elements": "Si Si O O Si O O Si O Si Si Si O O O O Si Si O O O O Si O O O O O Si O Si O O O O O Si O Si O Si O O O O O O O O O Si O Si Si Si Si O Si O O O O O Si Si O O O O O O Si O Hf O Hf O O O O O O O O O Hf O Hf Hf O O O O O O Hf Hf O Hf Hf O O O O O O Hf Hf O Hf Hf Hf O O Hf O Hf O O Hf O Hf O O Hf Hf O Hf O O O O O O Hf O O O O Hf O Hf O O O O O Yb O O O O Yb Ba Yb O Yb Yb Yb O O O Ba", "tags": "0110000100011010001011010101101001010110101110000001011100011110110101012221211111212112122112121111211222211121222122222222121122211122112211111111111111111111111", "positions_angstrom": [[4.136, 7.156, 6.685], [2.28, 1.959, 14.259], [10.076, 2.809, 10.548], [8.192, 3.64, 9.003], [0.783, 10.255, 6.337], [3.46, 0.611, 9.369], [5.888, 6.121, 8.903], [3.754, 4.616, 13.14], [10.328, 5.417, 8.282], [1.398, 2.364, 6.83], [1.23, 7.497, 6.256], [5.622, 8.155, 12.147], [10.378, 10.401, 15.047], [1.045, 3.868, 6.406], [2.668, 2.784, 10.496], [9.166, 0.664, 9.202], [3.33, 0.616, 7.761], [4.938, 7.411, 9.3], [6.098, 6.923, 13.098], [4.761, 0.127, 7.222], [6.93, 8.976, 11.696], [8.438, 5.667, 17.085], [5.347, 4.935, 7.881], [2.076, 8.818, 13.143], [4.253, 4.158, 8.791], [9.41, 3.725, 15.634], [7.31, 9.97, 7.438], [1.035, 6.22, 10.399], [10.187, 0.554, 13.581], [4.71, 5.647, 6.566], [8.712, 3.74, 10.516], [0.608, 2.029, 8.211], [0.932, 1.259, 5.701], [1.057, 0.69, 10.403], [3.703, 7.352, 8.244], [3.91, 4.739, 11.54], [5.804, 9.42, 7.506], [5.312, 2.63, 10.692], [8.934, 5.281, 15.597], [8.168, 1.87, 7.056], [10.472, 1.562, 9.606], [9.794, 10.191, 6.933], [8.75, 1.378, 13.904], [3.238, 0.468, 11.848], [2.932, 5.725, 13.971], [0.265, 6.257, 5.813], [1.03, 7.616, 7.885], [5.348, 8.243, 6.438], [2.071, 10.156, 7.355], [5.714, 8.797, 9.01], [7.937, 3.423, 7.43], [0.422, 4.87, 12.785], [8.584, 0.428, 7.68], [2.591, 1.175, 10.568], [4.112, 3.589, 10.34], [10.466, 5.869, 11.596], [6.418, 3.913, 7.253], [10.377, 4.962, 6.719], [2.784, 7.264, 5.828], [4.729, 7.526, 10.916], [4.714, 9.227, 13.016], [7.974, 3.211, 11.852], [9.122, 5.267, 10.889], [0.256, 6.779, 9.05], [3.213, 9.89, 13.071], [10.112, 7.247, 12.398], [2.973, 2.084, 7.132], [9.589, 7.748, 9.56], [0.846, 8.879, 5.486], [0.813, 1.792, 13.421], [8.918, 4.305, 6.475], [6.3, 5.81, 14.235], [3.572, 0.101, 24.277], [10.192, 7.098, 22.814], [6.058, 1.849, 22.513], [5.769, 5.436, 19.824], [6.055, 5.348, 22.521], [7.87, 1.33, 19.491], [5.425, 3.352, 20.716], [8.722, 8.277, 17.902], [4.565, 1.79, 18.193], [10.317, 0.027, 20.524], [0.806, 8.847, 22.521], [4.791, 8.616, 16.502], [0.804, 5.349, 22.527], [1.84, 9.095, 20.202], [0.953, 9.063, 18.409], [2.279, 1.849, 23.905], [7.582, 2.686, 20.699], [8.82, 3.597, 24.282], [8.781, 1.854, 22.318], [7.638, 8.904, 15.424], [7.514, 9.062, 20.246], [3.534, 1.856, 22.321], [5.015, 0.216, 20.677], [10.191, 3.598, 22.81], [0.753, 1.971, 20.118], [6.021, 6.307, 15.74], [2.946, 8.39, 17.232], [8.753, 9.952, 19.091], [6.056, 8.848, 22.518], [1.919, 2.309, 15.777], [2.28, 3.322, 20.09], [3.532, 8.846, 22.325], [3.57, 3.598, 24.28], [8.778, 5.348, 22.325], [2.278, 5.347, 23.91], [3.968, 1.908, 20.048], [2.34, 0.652, 20.105], [4.974, 0.235, 16.958], [2.277, 8.847, 23.909], [8.165, 0.23, 15.6], [8.82, 0.101, 24.272], [8.819, 7.098, 24.284], [7.526, 8.847, 23.906], [3.198, 3.112, 13.582], [10.194, 0.099, 22.805], [6.379, 3.597, 24.331], [3.529, 5.348, 22.324], [7.528, 1.849, 23.902], [3.569, 7.098, 24.278], [4.944, 0.099, 22.807], [6.381, 0.1, 24.331], [1.129, 3.597, 24.337], [2.116, 5.502, 19.572], [7.526, 5.347, 23.908], [9.742, 3.284, 20.601], [6.803, 7.834, 16.921], [1.131, 0.099, 24.332], [1.129, 7.1, 24.341], [6.378, 7.099, 24.334], [9.107, 0.422, 17.28], [7.494, 4.271, 19.458], [6.318, 9.718, 18.085], [4.941, 3.598, 22.806], [8.78, 8.844, 22.323], [3.551, 8.766, 19.23], [4.089, 4.974, 19.016], [0.806, 1.85, 22.518], [4.941, 7.096, 22.808], [0.339, 5.259, 18.639], [5.636, 8.853, 19.924], [5.132, 7.068, 20.809], [1.494, 7.134, 20.531], [5.268, 4.571, 13.888], [3.117, 0.537, 14.275], [2.391, 6.494, 17.859], [1.234, 7.09, 14.005], [6.173, 6.983, 18.626], [1.502, 8.029, 15.93], [0.296, 2.18, 18.265], [2.941, -0.086, 17.0], [0.919, 0.644, 16.846], [6.237, 1.243, 12.354], [8.996, 8.67, 11.277], [6.291, 0.963, 15.678], [10.513, 7.149, 17.372], [9.449, 3.446, 13.42], [9.322, 3.923, 18.259], [9.909, 10.206, 12.299], [10.159, 6.303, 15.35], [7.88, 5.253, 14.283], [3.707, 4.446, 16.443]]}, "run_times": ["melt and quench of 2 cells with the learned potential PET-MAD, 64 runs (163 atoms): 3,443 to 9,035 s each on 4 vCPUs (AMD EPYC, Intel Xeon).", "r²SCAN relaxation in VASP, 128 runs (163 atoms): 1,469 to 5,126 s each on 16 vCPUs (AMD EPYC, Intel Xeon).", "HSE06 single point in VASP, 4 runs (163 atoms): 1,320 to 2,649 s each on 16 vCPUs (AMD EPYC, Intel Xeon)."]}